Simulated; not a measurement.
{"formula": "BaCaCuO3", "space_group": "C2/m", "property": "Bader charges", "method": {"name": "r²SCAN+U (U = 3 eV on Cu), with Bader's analysis of the density", "program": "our DFT code", "known_error": "In our tests on over 100 crystals, our DFT code's and VASP's mean charges of an element differed by 0.01 e in the median, and by about 0.3 e at most, in perchlorates, where our DFT code's match a calculation with all the electrons."}, "notes": ["Sites are numbered by element in the order of the structure's list, and are given only where an element's atoms differ by 0.05 e or more.", "A Bader charge is not an oxidation state: in a salt it's usually smaller, and in an alloy it also counts how the atoms share the space.", "Our own script averages the atoms' charges, and gives any maximum of the density on a bond between two like atoms of a non-metal or metalloid to those atoms.", "The remaining notes are on the crystal's structure and ground state.", "In our tests on ten oxides and oxychlorides of divalent Cu, the gap in r²SCAN with a U missed measured ones by 0.4 eV on average, and was from 1.0 too narrow to 0.4 too wide.", "r²SCAN+U can choose the wrong magnetic order, or give one to a crystal that really has none."], "structure": {"cell": {"a": 13.048, "b": 3.909, "c": 7.135, "beta": 105.4}, "sites": [["Ba", "4i", 0.145, 0, 0.0773], ["Ca", "4i", 0.1488, 0, 0.5687], ["Cu", "4i", 0.4981, 0, 0.7131], ["O", "4i", 0.001, 0, 0.286], ["O", "4i", 0.3412, 0, 0.6483], ["O", "4i", 0.3474, 0, 0.2018]], "relaxed_in": "r²SCAN+U (U = 3 eV on Cu)", "starting_structure": "a calculated one from the Alexandria database"}, "values": {"mean_charges_e": {"Ba": 1.48, "Ca": 1.57, "Cu": 0.95, "O": -1.34}, "charges_of_unlike_sites_e": {"O1": -1.28, "O2": -1.38, "O3": -1.35}, "mean_basin_volumes_Å3": {"Ba": 22.8, "Ca": 11.8, "Cu": 11.7, "O": 13.8}}, "ground_state": {"method": "r²SCAN+U", "program": "our DFT code", "energy_above_hull_meV_per_atom": 41, "magnetic_order": "antiferromagnetic"}, "run_times": {"this_property": ["Our DFT code, r²SCAN+U single point with Bader charges (24 atoms, 120 k-points, spin-polarised): 50 s on 16 vCPUs (AMD EPYC)."]}}